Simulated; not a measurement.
{"formula": "Rh5IrB4", "space_group": "C2/m", "property": "plasma frequency and Fermi velocity", "method": {"name": "r²SCAN", "program": "The DFT code and BoltzTraP2 26.3.1", "known_error": "In our tests on 28 metals, its plasma frequencies missed the measured ones by 13% in the median and were mostly too high, most of all in the magnets Fe and FeSn, at 1.7 and 2.6 times the measured."}, "notes": ["BoltzTraP2 interpolated the bands from 514 irreducible k-points. The sums over the Fermi surface are at 300 K, without spin–orbit coupling. The plasma frequency is Drude's, unscreened. All electrons are taken to have one mean free path λ, which isn't calculated. Correlations that make electrons heavier are left out."], "caution": "The crystal's structure or ground state is in some doubt; see the notes after the results.", "structure": {"cell": {"a": 13.981, "b": 2.918, "c": 5.596, "beta": 100.71}, "sites": [["Rh", "2a", 0, 0, 0], ["Rh", "4i", 0.3244, 0, 0.4204], ["Rh", "4i", 0.3252, 0, 0.921], ["Ir", "2c", 0, 0, 0.5], ["B", "4i", 0.1352, 0, 0.3113], ["B", "4i", 0.4343, 0, 0.2187]], "relaxed_in": "r²SCAN", "starting_structure": "a calculated one from the Alexandria database"}, "values": {"plasma_frequency_eV": 4.89, "rms_fermi_velocity_1e5_m_per_s": 4.7, "resistivity_times_mean_free_path_1e-16_ohm_m2": 10.2, "lowest_plasma_frequency_eV": 4.21, "highest_plasma_frequency_eV": 5.77, "resistivity_times_mean_free_path_along_best_axis_1e-16_ohm_m2": 7.37, "resistivity_times_mean_free_path_along_worst_axis_1e-16_ohm_m2": 13.4}, "ground_state": {"method": "r²SCAN", "program": "dft", "energy_above_hull_meV_per_atom": 39, "magnetic_order": "none"}, "notes_on_the_results": {"notes": ["The plasma frequency is 5.77 eV along b, 4.55 at 2° from a and 4.21 at 2° from the normal to the ab plane, with a root mean square of 4.89. On their own k-mesh, these sums have 0.46 states per eV and atom at the Fermi level.", "The resistivity times λ is 7.37 × 10⁻¹⁶ Ω m² along b, 12.0 at 14° from a and 13.4 at 14° from the normal to the ab plane, with a harmonic mean of 10.2.", "The remaining notes are on the crystal's structure and ground state.", "The crystal's relaxation moved far from the starting structure."]}, "run_times": {"this_property": ["r²SCAN single point with band energies, 3 runs (10 atoms, 450 k-points): from 13 s (bands at 514 k-points) to 14 s (bands at 320 k-points) on 16 vCPUs (AMD EPYC), summing to 41 s.", "BoltzTraP2, band interpolation and Boltzmann transport, 2 runs (10 atoms, 9 bands): 8 s (205 irreducible k-points) and 10 s (514 irreducible k-points) on 4 vCPUs (Intel Xeon).", "Together these used 12 vCPU-minutes."]}}